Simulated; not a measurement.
{"series": "Core levels after adsorption of SiH2Cl2 on hydroxylated (0001) faces of semiconductors", "what_changes": "the compound", "about": "These values are gathered from the members' own records, and the series may have further members that aren't given here. A pair of members is compared in the methods that have both. The methods disagree on it if two put it in opposite orders, each by more than any stated margin, and it's otherwise too close to tell if one is within that margin. Signs are counted likewise. A percentage is null where the mean size is within the margin. Agreement between methods doesn't show that they're right.", "quantities": [{"quantity": "Si 2p3/2 binding energy from the clean face's vacuum level, in eV", "methods_and_checks": ["Plane-wave PAW DFT in VASP 6.6.1, as the difference of total energies with and without a core hole, corrected on a surface for the hole's periodic images. Each functional takes the same structure, which r²SCAN+rVV10 in our DFT code relaxed, mostly from a learned potential's proposal. Each element's binding energies are tied to one measured line, so the functionals' agreement on their size shows little, and it's their changes between members that test them. The runs have a frozen core, and on our test molecules r²SCAN's 2p shifts of Al, Si, P and S were on average 6 to 7% larger than all-electron PySCF's, by up to 0.6 eV, and some metals' were off by as large a share or more. A small shift whose initial- and final-state parts nearly cancel can be off by a larger one. A member with unlike atoms of an element gives the sort that its note names. Unless the quantity names an element, that atom can be of another element from one member to the next, as the one that binds comes first. Outside metals each face has its own zero, its vacuum level, so a change of binding energy between faces includes that of their potentials, and spectra wouldn't show it as it stands. Members can differ in their site and coverage, and their own records have the known errors."], "members": [{"member": "AlN(0001), with OH on three in four of the top Al atoms and H₂O on the rest", "note": "2p3/2 of Si in SiH2Cl2, bonded to 2 H and 2 Cl, and to O of the surface; its own record has a doubt; its sort is unchecked against measurements", "r²SCAN": 106.38, "HSE06": 106.43, "PBEsol": 106.24}, {"member": "hydroxylated wurtzite ZnO(0001), with 5.6 bridging OH per nm²", "note": "2p3/2 of Si in SiH2Cl2, bonded to 2 H and 2 Cl, and to O of the surface; its own record has a doubt; its sort is unchecked against measurements", "r²SCAN": 105.31, "HSE06": 105.41, "PBEsol": 105.13}], "agreement": {"margin": 0.1, "all methods": {"on_each_member's_sign": {"agree": 2, "disagree": 0}, "on_each_pair's_order": {"agree": 1, "disagree": 0}}, "HSE06 against r²SCAN": {"on_each_member's_sign": {"agree": 2, "disagree": 0}, "on_each_pair's_order": {"agree": 1, "disagree": 0}, "mean_difference": 0.075, "mean_absolute_difference_as_percent_of_the_mean_size": 0.1, "mean_absolute_difference_in_changes_between_members_as_percent_of_their_mean_size": 4.7}, "PBEsol against r²SCAN": {"on_each_member's_sign": {"agree": 2, "disagree": 0}, "on_each_pair's_order": {"agree": 1, "disagree": 0}, "mean_difference": -0.16, "mean_absolute_difference_as_percent_of_the_mean_size": 0.2, "mean_absolute_difference_in_changes_between_members_as_percent_of_their_mean_size": 3.7}}}, {"quantity": "shift from free SiH2Cl2's Si bonded to 2 H and 2 Cl, in eV", "methods_and_checks": ["Plane-wave PAW DFT in VASP 6.6.1, as the difference of total energies with and without a core hole, corrected on a surface for the hole's periodic images. Each functional takes the same structure, which r²SCAN+rVV10 in our DFT code relaxed, mostly from a learned potential's proposal. Each element's binding energies are tied to one measured line, so the functionals' agreement on their size shows little, and it's their changes between members that test them. The runs have a frozen core, and on our test molecules r²SCAN's 2p shifts of Al, Si, P and S were on average 6 to 7% larger than all-electron PySCF's, by up to 0.6 eV, and some metals' were off by as large a share or more. A small shift whose initial- and final-state parts nearly cancel can be off by a larger one. A member with unlike atoms of an element gives the sort that its note names. Unless the quantity names an element, that atom can be of another element from one member to the next, as the one that binds comes first. Outside metals each face has its own zero, its vacuum level, so a change of binding energy between faces includes that of their potentials, and spectra wouldn't show it as it stands. Members can differ in their site and coverage, and their own records have the known errors."], "members": [{"member": "AlN(0001), with OH on three in four of the top Al atoms and H₂O on the rest", "note": "2p3/2 of Si in SiH2Cl2, bonded to 2 H and 2 Cl, and to O of the surface; counted from free SiH2Cl2's Si bonded to 2 H and 2 Cl; its own record has a doubt; its sort is unchecked against measurements", "r²SCAN": -2.47, "HSE06": -2.45, "PBEsol": -2.49}, {"member": "hydroxylated wurtzite ZnO(0001), with 5.6 bridging OH per nm²", "note": "2p3/2 of Si in SiH2Cl2, bonded to 2 H and 2 Cl, and to O of the surface; counted from free SiH2Cl2's Si bonded to 2 H and 2 Cl; its own record has a doubt; its sort is unchecked against measurements", "r²SCAN": -3.54, "HSE06": -3.48, "PBEsol": -3.61}], "agreement": {"margin": 0.1, "all methods": {"on_each_member's_sign": {"agree": 2, "disagree": 0}, "on_each_pair's_order": {"agree": 1, "disagree": 0}}, "HSE06 against r²SCAN": {"on_each_member's_sign": {"agree": 2, "disagree": 0}, "on_each_pair's_order": {"agree": 1, "disagree": 0}, "mean_difference": 0.04, "mean_absolute_difference_as_percent_of_the_mean_size": 1.3, "mean_absolute_difference_in_changes_between_members_as_percent_of_their_mean_size": 3.7}, "PBEsol against r²SCAN": {"on_each_member's_sign": {"agree": 2, "disagree": 0}, "on_each_pair's_order": {"agree": 1, "disagree": 0}, "mean_difference": -0.045, "mean_absolute_difference_as_percent_of_the_mean_size": 1.5, "mean_absolute_difference_in_changes_between_members_as_percent_of_their_mean_size": 4.7}}}, {"quantity": "Cl 2p3/2 binding energy from the clean face's vacuum level, in eV", "methods_and_checks": ["Plane-wave PAW DFT in VASP 6.6.1, as the difference of total energies with and without a core hole, corrected on a surface for the hole's periodic images. Each functional takes the same structure, which r²SCAN+rVV10 in our DFT code relaxed, mostly from a learned potential's proposal. Each element's binding energies are tied to one measured line, so the functionals' agreement on their size shows little, and it's their changes between members that test them. The runs have a frozen core, and on our test molecules r²SCAN's 2p shifts of Al, Si, P and S were on average 6 to 7% larger than all-electron PySCF's, by up to 0.6 eV, and some metals' were off by as large a share or more. A small shift whose initial- and final-state parts nearly cancel can be off by a larger one. A member with unlike atoms of an element gives the sort that its note names. Unless the quantity names an element, that atom can be of another element from one member to the next, as the one that binds comes first. Outside metals each face has its own zero, its vacuum level, so a change of binding energy between faces includes that of their potentials, and spectra wouldn't show it as it stands. Members can differ in their site and coverage, and their own records have the known errors."], "members": [{"member": "AlN(0001), with OH on three in four of the top Al atoms and H₂O on the rest", "note": "2p3/2 of Cl in SiH2Cl2, bonded to Si; its own record has a doubt; its sort is unchecked against measurements", "r²SCAN": 203.18, "HSE06": 203.12, "PBEsol": 203.24}, {"member": "hydroxylated wurtzite ZnO(0001), with 5.6 bridging OH per nm²", "note": "2p3/2 of Cl in SiH2Cl2, bonded to Si, and to Zn of the surface; its own record has a doubt; its sort is unchecked against measurements", "r²SCAN": 203.1, "HSE06": 203.09, "PBEsol": 203.04}], "agreement": {"margin": 0.1, "all methods": {"on_each_member's_sign": {"agree": 2, "disagree": 0}, "on_each_pair's_order": {"agree": 0, "disagree": 0, "too_close_to_tell": 1}}, "HSE06 against r²SCAN": {"on_each_member's_sign": {"agree": 2, "disagree": 0}, "on_each_pair's_order": {"agree": 0, "disagree": 0, "too_close_to_tell": 1}, "mean_difference": -0.035, "mean_absolute_difference_as_percent_of_the_mean_size": 0.0, "mean_absolute_difference_in_changes_between_members_as_percent_of_their_mean_size": null}, "PBEsol against r²SCAN": {"on_each_member's_sign": {"agree": 2, "disagree": 0}, "on_each_pair's_order": {"agree": 0, "disagree": 0, "too_close_to_tell": 1}, "mean_difference": 0.0, "mean_absolute_difference_as_percent_of_the_mean_size": 0.0, "mean_absolute_difference_in_changes_between_members_as_percent_of_their_mean_size": null}}}, {"quantity": "shift from free SiH2Cl2's Cl bonded to Si, in eV", "methods_and_checks": ["Plane-wave PAW DFT in VASP 6.6.1, as the difference of total energies with and without a core hole, corrected on a surface for the hole's periodic images. Each functional takes the same structure, which r²SCAN+rVV10 in our DFT code relaxed, mostly from a learned potential's proposal. Each element's binding energies are tied to one measured line, so the functionals' agreement on their size shows little, and it's their changes between members that test them. The runs have a frozen core, and on our test molecules r²SCAN's 2p shifts of Al, Si, P and S were on average 6 to 7% larger than all-electron PySCF's, by up to 0.6 eV, and some metals' were off by as large a share or more. A small shift whose initial- and final-state parts nearly cancel can be off by a larger one. A member with unlike atoms of an element gives the sort that its note names. Unless the quantity names an element, that atom can be of another element from one member to the next, as the one that binds comes first. Outside metals each face has its own zero, its vacuum level, so a change of binding energy between faces includes that of their potentials, and spectra wouldn't show it as it stands. Members can differ in their site and coverage, and their own records have the known errors."], "members": [{"member": "AlN(0001), with OH on three in four of the top Al atoms and H₂O on the rest", "note": "2p3/2 of Cl in SiH2Cl2, bonded to Si; counted from free SiH2Cl2's Cl bonded to Si; its own record has a doubt; its sort is unchecked against measurements", "r²SCAN": -3.27, "HSE06": -3.31, "PBEsol": -3.21}, {"member": "hydroxylated wurtzite ZnO(0001), with 5.6 bridging OH per nm²", "note": "2p3/2 of Cl in SiH2Cl2, bonded to Si, and to Zn of the surface; counted from free SiH2Cl2's Cl bonded to Si; its own record has a doubt; its sort is unchecked against measurements", "r²SCAN": -3.35, "HSE06": -3.35, "PBEsol": -3.41}], "agreement": {"margin": 0.1, "all methods": {"on_each_member's_sign": {"agree": 2, "disagree": 0}, "on_each_pair's_order": {"agree": 0, "disagree": 0, "too_close_to_tell": 1}}, "HSE06 against r²SCAN": {"on_each_member's_sign": {"agree": 2, "disagree": 0}, "on_each_pair's_order": {"agree": 0, "disagree": 0, "too_close_to_tell": 1}, "mean_difference": -0.02, "mean_absolute_difference_as_percent_of_the_mean_size": 0.6, "mean_absolute_difference_in_changes_between_members_as_percent_of_their_mean_size": null}, "PBEsol against r²SCAN": {"on_each_member's_sign": {"agree": 2, "disagree": 0}, "on_each_pair's_order": {"agree": 0, "disagree": 0, "too_close_to_tell": 1}, "mean_difference": 0.0, "mean_absolute_difference_as_percent_of_the_mean_size": 1.8, "mean_absolute_difference_in_changes_between_members_as_percent_of_their_mean_size": null}}}]}